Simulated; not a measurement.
{"formula": "Ti2WO6", "space_group": "C2/m", "property": "phonon spectrum", "method": {"name": "harmonic phonons by finite displacements in r²SCAN+U", "program": "The DFT code for the forces and phonopy 4.13 for the interpolation, with our own scripts for the force constants and sums", "known_error": "In our tests of r²SCAN on magnetic insulators, mostly with a U, the highest optical frequency at Γ, without any longitudinal shift, was typically 1% from the measured one and at worst 35% (17 crystals), and the entropy, which lacks the spins' part, up to 22% too low (4)."}, "notes": ["The force constants are from frozen waves at 8 distinct wavevectors, on a superlattice that is at least 8 Å across.", "Its magnetic state has less symmetry than its space group, as has any distortion that comes with it, which can split modes, and where it makes two kinds of one named point, the softer is listed.", "The LO–TO splitting is from Born charges and ε∞ found by perturbation theory with PBEsol+U, on the crystal as relaxed in PBEsol+U, with a U of 6.2 eV on W, so the longitudinal modes and the highest frequency are less sure than the rest.", "The optical frequencies at Γ are without the shift of the longitudinal modes.", "On a superlattice under 10 Å across the displacements may be off by 5% or more, since it has few of the long waves on which they rest.", "The sums over the modes are given whether or not the crystal survives to each temperature, and leave out anharmonicity, thermal expansion and the spins' part.", "An instability between the calculated wavevectors could be missed, as could a weak one to a uniform strain.", "The Debye temperature is that of a Debye spectrum with the same mean frequency, and can lie far from the usual one, which rests on the sound waves.", "The dispersion's lines are in the reciprocal axes of the conventional cell, and run from Γ up to the wave that doubles the primitive cell. A point with * is interpolated, which is least sure for the lowest branches, and can make a real mode imaginary. At ζ = 0 the longitudinal modes have their shift for that direction. On a superlattice under 10 Å across, a low mode with * can be off by half or more, as one was in our test of HfVGe. The moments make some equivalent directions unlike. Each line is only one of those, and its indices don't say which.", "Wavevectors q are in the reciprocal axes of the conventional cell. After ≡ comes the shortest equivalent one.", "The values leave out spin–orbit coupling.", "The remaining notes are on the crystal's structure and ground state.", "The gap in r²SCAN+U may be too narrow, but a U on Mo or W can also open a gap in a crystal that is really a metal.", "The magnetic orders were compared without spin–orbit coupling, which is strong on W, and can change which is lowest.", "r²SCAN+U can choose the wrong magnetic order, or give one to a crystal that really has none.", "With a U, an order of the d orbitals can distort a crystal far more than it really does."], "caution": "Some of these results are doubtful; see the notes after them.", "values": {"has_imaginary_modes": false, "highest_frequency_cm-1": 735, "optical_frequencies_at_gamma_cm-1": [58, 195, 209, 222, 249, 250, 290, 309, 342, 376, 381, 415, 418, 426, 438, 441, 448, 460, 502, 529, 562, 605, 620, 721], "highest_longitudinal_frequency_at_gamma_cm-1": 735, "frequencies_at_zone_boundary_cm-1": {"q = (1, 0, 1/2) ≡ (0, 1, 1/2)": [72, 91, 145, 160, 190, 220, 237, 276, 310, 322, 330, 338, 372, 386, 417, 418, 420, 425, 446, 466, 470, 514, 517, 558, 664, 698, 701], "q = (1, 0, 0) ≡ (0, 1, 0)": [84, 121, 130, 136, 174, 205, 257, 275, 293, 306, 341, 349, 356, 385, 402, 411, 430, 442, 453, 467, 492, 509, 554, 574, 662, 707, 735], "q = (0, 0, 1/2)": [84, 142, 147, 183, 184, 193, 218, 228, 246, 246, 280, 379, 402, 408, 421, 422, 435, 450, 455, 468, 510, 530, 555, 564, 601, 698, 714], "q = (1/2, 1/2, 1/2)": [94, 112, 134, 160, 188, 231, 246, 265, 284, 304, 322, 335, 358, 392, 414, 422, 431, 441, 449, 450, 469, 498, 521, 550, 680, 686, 709], "q = (1/2, 1/2, 0)": [108, 111, 130, 146, 195, 211, 263, 277, 287, 288, 338, 348, 372, 377, 406, 425, 437, 438, 458, 489, 494, 513, 541, 561, 680, 684, 716]}, "dispersion_cm-1": {"(ζ, 0, 0)": {"ζ = 0": [0, 0, 0, 58, 195, 222, 248, 249, 290, 309, 342, 374, 381, 385, 415, 426, 438, 441, 447, 460, 501, 502, 562, 605, 620, 708, 721], "ζ = 1/2*": [83, 121, 140, 148, 178, 208, 267, 267, 296, 307, 327, 328, 379, 382, 414, 421, 437, 439, 458, 481, 511, 514, 529, 562, 679, 685, 716], "ζ = 1": [84, 121, 130, 136, 174, 205, 257, 275, 293, 306, 341, 349, 356, 385, 402, 411, 430, 442, 453, 467, 492, 509, 554, 574, 662, 707, 735]}, "(0, ζ, 0)": {"ζ = 0": [0, 0, 0, 58, 209, 222, 248, 250, 290, 309, 342, 376, 381, 388, 418, 426, 438, 441, 448, 460, 475, 529, 562, 605, 618, 721, 735], "ζ = 1/2*": [64, 87, 100, 138, 183, 213, 223, 242, 306, 310, 353, 366, 378, 402, 407, 414, 427, 432, 446, 465, 481, 522, 553, 587, 644, 719, 735], "ζ = 1": [84, 121, 130, 136, 174, 205, 257, 275, 293, 306, 341, 349, 356, 385, 402, 411, 430, 442, 453, 467, 492, 509, 554, 574, 662, 707, 735]}, "(0, 0, ζ)": {"ζ = 0": [0, 0, 0, 58, 195, 211, 249, 250, 253, 290, 309, 342, 379, 381, 415, 425, 426, 438, 441, 460, 502, 519, 562, 605, 620, 709, 721], "ζ = 1/4*": [69, 86, 89, 117, 210, 217, 227, 233, 251, 269, 294, 360, 386, 401, 414, 427, 428, 443, 448, 464, 507, 524, 558, 587, 612, 705, 716], "ζ = 1/2": [84, 142, 147, 183, 184, 193, 218, 228, 246, 246, 280, 379, 402, 408, 421, 422, 435, 450, 455, 468, 510, 530, 555, 564, 601, 698, 714]}}, "density_of_states": {"bin_width_cm-1": 40, "percent_of_modes": [0, 1, 7, 6, 3, 6, 7, 7, 7, 9, 12, 10, 7, 5, 2, 1, 3, 7, 1]}, "mean_frequency_cm-1": 377, "mean_frequency_by_element_cm-1": {"Ti": 292, "W": 166, "O": 441}, "debye_temperature_of_the_mean_frequency_K": 724, "widest_gap_cm-1": 0, "zero_point_energy_meV_per_atom": 70.2, "vibrational_free_energy_meV_per_atom": {"50 K": 70, "100 K": 69, "200 K": 62, "298 K": 48, "600 K": -30, "1000 K": -189}, "vibrational_entropy_J_per_K_mol_atoms": {"50 K": 0.8, "100 K": 3.4, "200 K": 10.3, "298 K": 17.0, "600 K": 31.8, "1000 K": 43.9}, "isochoric_heat_capacity_J_per_K_mol_atoms": {"50 K": 2.0, "100 K": 6.2, "200 K": 14.3, "298 K": 18.7, "600 K": 23.0, "1000 K": 24.2}, "isochoric_specific_heat_at_298_K_J_per_g_K": 0.448, "mean_on_site_force_constant_N_per_m": {"Ti": 311, "W": 387, "O": 203}, "rms_displacement_along_one_axis_at_298_K_Å": {"Ti": 0.077, "W": 0.051, "O": 0.068}, "rms_displacement_along_one_axis_at_0_K_Å": {"Ti": 0.042, "W": 0.026, "O": 0.052}, "rms_displacement_by_axis_at_298_K_Å": {"Ti": {"a": 0.077, "b": 0.071, "c": 0.083}, "W": {"a": 0.05, "b": 0.053, "c": 0.048}, "O": {"a": 0.068, "b": 0.068, "c": 0.069}}}, "structure": {"cell": {"a": 5.029, "b": 8.639, "c": 4.423, "beta": 90.74}, "sites": [["Ti", "4g", 0, 0.3354, 0], ["W", "2c", 0, 0, 0.5], ["O", "4i", 0.3442, 0, 0.2352], ["O", "8j", 0.166, 0.1675, 0.7626]], "relaxed_in": "r²SCAN+U (U = 1.4 eV on Ti and 3 eV on W)", "starting_structure": "a calculated one from the Alexandria database"}, "ground_state": {"method": "r²SCAN+U", "program": "dft", "energy_above_hull_meV_per_atom": 56, "magnetic_order": "ferromagnetic"}, "notes_on_the_results": {"notes": ["The zone's boundary is listed only where a wave doubles the cell. The softest mode there has 63% of its kinetic energy on W and 31% on Ti.", "The spectrum has no gap wider than 6 cm⁻¹.", "The forces are those of its calculated ferromagnetic order at 0 K.", "Its d or f orbitals are ordered, and how its modes split depends on which of their states the search found.", "The remaining notes are on the crystal's structure and ground state.", "The crystal's structure is within 0.1 Å of space group P-31m.", "The crystal's relaxation began in space group P-31m with 9 atoms in the primitive cell, and didn't keep that symmetry.", "The gap depends on the magnetic order: on the k-points of the final runs in r²SCAN+U, an order with opposed spins at +1.7 meV per W has a gap about 0.5 eV wider than the given order's."]}, "run_times": {"this_property": ["r²SCAN+U single point, 136 runs (spin-polarised): from 32 s (9 atoms, 640 k-points) to 2.4 min (18 atoms, 320 k-points) on 16 vCPUs (AMD EPYC), summing to 3.1 h.", "PBEsol+U single point, 5 runs (9 atoms, spin-polarised): from 5 s (64 k-points, light settings) to 23 s (512 k-points) on 4 vCPUs, summing to 48 s.", "PBEsol+U search for the lowest filling of the orbitals, 2 runs (9 atoms, 36 k-points, spin-polarised, light settings): 3 to 19 s each on 4 vCPUs (AMD EPYC).", "PBEsol+U relaxation (9 atoms, 216 k-points, spin-polarised, 9 steps): 30 s on 4 vCPUs (AMD EPYC 9R45).", "PBEsol+U relaxation (9 atoms, 448 k-points, spin-polarised, 2 steps): 10 s on 16 vCPUs (AMD EPYC).", "PBEsol+U single point with band energies (9 atoms, 448 k-points, bands at 643 k-points, spin-polarised): 4 s on one H100 GPU.", "PBEsol+U single point with band energies, 2 runs (9 atoms, 448 k-points, spin-polarised): 46 s (bands at 24 k-points) and 51 s (bands at 15 k-points) on 4 vCPUs (Intel Xeon).", "PBEsol+U DFPT permittivity and Born charges with their ground state (9 atoms, 448 k-points, 896-point k-mesh for the field's response in a reduced basis, 2,016-point k-mesh for the sum of the electric susceptibility, spin-polarised): 3.2 min on 16 vCPUs (AMD EPYC).", "phonopy, phonon spectrum and thermal properties from given force constants (9 atoms): 5 s on 4 vCPUs (AMD EPYC).", "phonopy, phonon density of states from given force constants (9 atoms): 4 s on 4 vCPUs (AMD EPYC).", "phonopy, phonon dispersion from given force constants (9 atoms): 1 s on 4 vCPUs (Intel Xeon).", "Together these used 50 vCPU-hours and 4 s of an H100."]}}